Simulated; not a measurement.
{"title": "Surface group's replacement, on hydroxylated anatase TiO₂(001), with 4.7 terminal OH per nm²: MeSO₃H replaces a surface OH with O₃SMe, releasing H₂O", "sort": "surface group's replacement", "process": "Steps of this sort occur in a surface's treatment before or during atomic layer deposition. These molecules and this surface are one of many combinations that were calculated for comparison, and need not be a working process.", "equation": "OH* + MeSO₃H → O₃SMe* + H₂O", "notation": "A star marks what is bound to the surface.", "surface": "hydroxylated anatase TiO₂(001), with 4.7 terminal OH per nm²", "molecules": ["MeSO₃H, methanesulfonic acid", "H₂O, water"], "series": [{"series": "on several surfaces: MeSO₃H replaces a surface OH with O₃SMe, releasing H₂O", "what_changes": "the surface", "here": "hydroxylated anatase TiO₂(001), with 4.7 terminal OH per nm²"}, {"series": "on hydroxylated anatase TiO₂(001), with 4.7 terminal OH per nm²: HY replaces a surface OH with Y, releasing H₂O", "what_changes": "the molecule HY", "here": "MeSO₃H"}], "method": {"slab": "The slab was cut from the bulk crystal, with 4 trilayers, of which the lowest 2 are held. Split water has opened every third row of its Ti–O–Ti bridges, at places that were sought with the learned potential PET-MAD and ranked in r²SCAN+rVV10. Its back has the same ending, which is held too. The cell has r²SCAN+rVV10's own lattice constants. The spacing of the opened rows is this cell's, and the slab leaves out the real clean face's reconstruction. One OH in six gives no hydrogen bond. For this record DFT relaxed all but the 63 held atoms of the slab's 126 (Ti₃₆H₁₂O₇₈), in a periodic cell of 11.33 by 11.33 Å at 90° (1.28 nm²) that is 30 Å high.", "dft": "Plane-wave PAW DFT in our DFT code, with a cutoff of 540 eV (around which the plane waves fade out), a 2×2 mesh of k-points shifted from Γ by 0.5 and 0.5 of a step, Gaussian smearing of 0.01 eV and a dipole correction. Each gas is one molecule in a box, at the same cutoff. Structures were converged on r²SCAN+rVV10's own forces, to 0.03 eV/Å unless a doubt says otherwise, by our optimiser, in which a learned potential only chooses the next point. Each energy is then a single point with a search for lower electronic states, magnetic ones included. The values in HSE06-D3(BJ), rev-vdW-DF2, RPBE and ωB97M-V are such single points on r²SCAN+rVV10's structures, and not those methods' own minima or saddles. RPBE has no dispersion term, so can put a state that dispersion binds, as it does a large adsorbed molecule, far too high.", "search": "Paths were searched with the potential PET-MAD (PET-MAD-S 1.6, learned from r²SCAN without spin), with D3(BJ) added. From 4 choices of reacting atoms it relaxed 333 poses with the bonds half made, tried to climb from 39 of them to saddles, and drove the bonds from 20 other starts, and found 22 paths, repeats included. The choices were of these sorts: in place of an OH bonded to one Ti, with the molecule's hydrogen going straight to the OH; in place of an OH bonded to one Ti, with the acid's other oxygen binding. A second learned potential made 183 further searches for saddles and relaxed 200 poses of the adsorbed gas. The path that is given began as the second potential's proposal. 6 of the lowest paths were then tried in DFT. The record gives one that runs downhill from the gas if there is one, and otherwise the lowest, preferring those without side reactions. Each saddle has a negative curvature in DFT, and was followed down on both sides. A lower path, or another reaction altogether, may exist. Any barrier between the gas and the path's start wasn't searched for in DFT.", "zero_point_terms": "They are harmonic, from the vibrations of 16 atoms at and around the reacting bonds, with all the others held. Each is for r²SCAN+rVV10's own states, and needn't suit a method whose value is between others.", "warnings": "The optimiser's points go through the program's interface for dynamics, which can warn of a trajectory's energy whenever the search jumps to an unrelated structure. A real change of electronic state at a given structure shows against its single point, and is then listed as a doubt."}, "known_errors": ["This sort of step hasn't been checked against measurements. Where 17 of our saddles' energies from the gas were set against experiments, mostly for small molecules on silicon and metals, r²SCAN+rVV10 was off by 0.38 eV on average (70% of their mean size), and too low in 16. On the same structures the error was 0.30 eV (55%) in rev-vdW-DF2, 0.28 eV (51%) in RPBE.", "In 97 random steps of this kind, searched with one potential, a second search with twice the tries found a path more than 0.1 eV lower, or one with no barrier, in 16, where barriers averaged 0.9 eV. Three slower ones hadn't ended, and neither search can find a mechanism that wasn't among its routes.", "On our structures, mostly of non-metals, VASP's single points repeated 133 of r²SCAN+rVV10's barriers to 0.008 eV on average (1% of their mean size), and 159 reaction energies to 0.012 eV (1%). A finer k-mesh moved such values by under 0.01 eV on average (under 1%), and by 0.17 eV at most.", "Energies are electronic ones, extrapolated to no smearing, with no zero-point, thermal or entropy terms and no spin–orbit coupling. They hold for this slab and coverage, and the slab's size wasn't varied for this case."], "doubts": ["Some of these results are doubtful; see the notes after them."], "reacting_bonds": {"site_and_mechanism": "in place of an OH bonded to one Ti, with the acid's other oxygen binding", "bonds_to_form": ["H135–O119", "Ti108–O129"], "bonds_to_break": ["O131–H135"], "bonds_free_to_break_or_stay": ["Ti108–O119"]}, "outcome": "One saddle was found on the path. The path's largest rise is from the path's start to the products apart.", "values": [{"quantity": "barrier, for a later part of the step", "definition": "The energy of the saddle less that of the path's start. In RPBE, another of the path's saddles or minima gives a larger value, which is the one given.", "eV": {"r²SCAN+rVV10": 0.16, "HSE06-D3(BJ)": 0.19, "rev-vdW-DF2": 0.2, "RPBE": 0.51, "ωB97M-V": 0.15}, "agreement": "The slab's 4 methods with dispersion span 0.05 eV, or 31% of r²SCAN+rVV10's value.", "zero_point_term_to_add_eV": {"r²SCAN+rVV10": 0.0}}, {"quantity": "saddle's energy from the gas, for a later part of the step", "definition": "The energy of the saddle less that of the reactants apart. It's negative where the saddle lies below the gas's level.", "eV": {"r²SCAN+rVV10": -1.26, "HSE06-D3(BJ)": -1.16, "rev-vdW-DF2": -0.95, "RPBE": 0.13, "ωB97M-V": -1.28}, "agreement": "The slab's 4 methods with dispersion agree on the sign, and span 0.33 eV, or 26% of r²SCAN+rVV10's value. RPBE, without dispersion, has the opposite sign to r²SCAN+rVV10.", "zero_point_term_to_add_eV": {"r²SCAN+rVV10": 0.09}}, {"quantity": "reverse barrier, for a part of the step", "definition": "The energy of the saddle less that of the path's end.", "eV": {"r²SCAN+rVV10": 0.1, "HSE06-D3(BJ)": 0.05, "rev-vdW-DF2": 0.08, "RPBE": -0.06, "ωB97M-V": 0.09}, "agreement": "The slab's 4 methods with dispersion span 0.05 eV. RPBE, without dispersion, has the opposite sign to r²SCAN+rVV10.", "zero_point_term_to_add_eV": {"r²SCAN+rVV10": -0.02}}, {"quantity": "largest rise", "definition": "Each method's own largest rise from one state to a later one, between the reactants and the products, among the states that it calculated. In r²SCAN+rVV10 it's from the path's start to the products apart.", "eV": {"r²SCAN+rVV10": 0.89, "HSE06-D3(BJ)": 0.81, "rev-vdW-DF2": 0.78, "RPBE": 0.64, "ωB97M-V": 0.81}, "agreement": "The slab's 4 methods with dispersion span 0.11 eV, or 12% of r²SCAN+rVV10's value.", "zero_point_term_to_add_eV": {"r²SCAN+rVV10": -0.12}}, {"quantity": "adsorption energy", "definition": "The energy of the adsorbed complex less that of the reactants apart. It's negative where the gas binds, before it reacts. Only places near the reacting sites were searched.", "eV": {"r²SCAN+rVV10": -1.03, "HSE06-D3(BJ)": -1.11, "rev-vdW-DF2": -0.94, "RPBE": -0.38, "ωB97M-V": -0.95}, "agreement": "The slab's 4 methods with dispersion agree on the sign, and span 0.17 eV, or 17% of r²SCAN+rVV10's value. RPBE, without dispersion, has the same sign as r²SCAN+rVV10.", "zero_point_term_to_add_eV": {"r²SCAN+rVV10": 0.02}}, {"quantity": "reaction energy", "definition": "The energy of the products apart less that of the reactants apart. It's negative where the step releases energy. The surface after was relaxed from this path's end, and may not be in its lowest form.", "eV": {"r²SCAN+rVV10": -0.54, "HSE06-D3(BJ)": -0.54, "rev-vdW-DF2": -0.38, "RPBE": 0.26, "ωB97M-V": -0.63}, "agreement": "The slab's 4 methods with dispersion agree on the sign, and span 0.25 eV, or 46% of r²SCAN+rVV10's value. RPBE, without dispersion, has the opposite sign to r²SCAN+rVV10.", "zero_point_term_to_add_eV": {"r²SCAN+rVV10": -0.03}}, {"quantity": "reaction energy before anything leaves", "definition": "The energy of the path's end less that of the reactants apart.", "eV": {"r²SCAN+rVV10": -1.36, "HSE06-D3(BJ)": -1.21, "rev-vdW-DF2": -1.04, "RPBE": 0.18, "ωB97M-V": -1.37}, "agreement": "The slab's 4 methods with dispersion agree on the sign, and span 0.33 eV, or 24% of r²SCAN+rVV10's value. RPBE, without dispersion, has the opposite sign to r²SCAN+rVV10.", "zero_point_term_to_add_eV": {"r²SCAN+rVV10": 0.1}}, {"quantity": "desorption energy of what leaves", "definition": "The energy of the products apart less that of the path's end. It includes the surface's relaxation afterwards, and no barrier to it was searched for.", "eV": {"r²SCAN+rVV10": 0.82, "HSE06-D3(BJ)": 0.68, "rev-vdW-DF2": 0.66, "RPBE": 0.08, "ωB97M-V": 0.74}, "agreement": "The slab's 4 methods with dispersion agree on the sign, and span 0.16 eV, or 20% of r²SCAN+rVV10's value. RPBE, without dispersion, has the same sign as r²SCAN+rVV10.", "zero_point_term_to_add_eV": {"r²SCAN+rVV10": -0.13}}], "notes": ["A separate search over sites and conformers found no product of this equation alone that lies more than 0.05 eV below this path's.", "No rate is given, since the barrier or the vibrations that were calculated don't support one."], "states": {"about": "All of these are r²SCAN+rVV10's, unless a key names another method. An atom's number is its place in the cell, and a bonded neighbour is any atom within about 1.3 times the sum of the covalent radii, which at a saddle can be a mere contact. Energies count from the surface before the step, with any arriving gas far away. An imaginary wavenumber is from DFT's curvature along a direction that the optimiser's model gave, so its size is a lower limit. Stiff vibrations are the harmonic ones above 1300 cm⁻¹, of the atoms around the reacting bonds alone. A slab's gap and edges are those of the whole thin slab at its k-points, surface states and underside included, so they aren't the material's own. Those points omit Γ, so they can overstate even the slab's gap, and serve only to compare states. Where a molecule has no bound empty level, its LUMO is a state of its box. The dipole is the whole cell's, and is positive where its positive end is on top.", "in_order": [{"state": "the surface before the step", "is": "a minimum", "lengths_Å": {"Ti108–O119": 1.75}, "stiff_vibrations_per_cm": [3107], "bonded_neighbours_Å": {"Ti108": "O119 1.75, O112 1.81, O96 1.97, O97 1.99, O90 2.03", "O119": "H122 0.99, Ti108 1.75"}, "bader_charges_e": {"Ti108": 2.31, "O119": -1.13}, "gap_eV": {"r²SCAN+rVV10": 3.1, "HSE06-D3(BJ)": 4.25}, "band_edges_from_the_vacuum_eV": {"r²SCAN+rVV10": {"highest_filled": -8.0, "lowest_empty": -4.9}, "HSE06-D3(BJ)": {"highest_filled": -8.79, "lowest_empty": -4.54}}, "dipole_e_Å": 0.01}, {"state": "the arriving gas", "is": "a molecule of CH₄SO₃", "lengths_Å": {"O131–H135": 0.97}, "stiff_vibrations_per_cm": [1343, 1415, 1451, 1457, 3065, 3161, 3172, 3765], "bonded_neighbours_Å": {"O129": "S128 1.42", "O131": "H135 0.97, S128 1.61", "H135": "O131 0.97"}, "bader_charges_e": {"O129": -1.37, "O131": -1.24, "H135": 0.62}, "homo_lumo_gap_eV": {"r²SCAN+rVV10": 7.47, "HSE06-D3(BJ)": 8.05}}, {"state": "the adsorbed complex", "is": "a minimum off the path, the lowest that was found with the gas whole, which may lie at another site", "energy_eV": -1.03, "lengths_Å": {"O131–H135": 1.03, "H135–O123": 1.52, "O130–H121": 1.74}, "bonded_neighbours_Å": {"H121": "O116 0.98", "O123": "H126 1.01, Ti106 1.81", "O130": "S128 1.47", "O131": "H135 1.03, S128 1.55", "H135": "O131 1.03"}, "bader_charges_e": {"H121": 0.65, "O123": -1.19, "O130": -1.41, "O131": -1.34, "H135": 0.67, "sum over the atoms from the gas": -0.01}, "gap_eV": {"r²SCAN+rVV10": 3.09, "HSE06-D3(BJ)": 4.26}, "dipole_e_Å": -0.22}, {"state": "the path's start", "is": "a minimum", "energy_eV": -1.42, "lengths_Å": {"H135–O119": 1.0, "Ti108–O129": 3.35, "O131–H135": 1.62, "Ti108–O119": 2.13}, "bonded_neighbours_Å": {"Ti108": "O112 1.71, O97 1.96, O96 1.97, O90 1.99, O119 2.13, O118 2.47", "O119": "H122 0.99, H135 1.00, Ti108 2.13", "O129": "S128 1.45", "O131": "S128 1.46", "H135": "O119 1.00"}, "bader_charges_e": {"Ti108": 2.32, "O119": -1.27, "O129": -1.41, "O131": -1.39, "H135": 0.66, "sum over the atoms from the gas": -0.06}, "gap_eV": {"r²SCAN+rVV10": 2.91, "HSE06-D3(BJ)": 4.08}, "dipole_e_Å": 0.46, "other_bonds_since_the_reactants": "Ti101–O130 and Ti108–O118 formed"}, {"state": "the saddle", "is": "a saddle", "energy_eV": -1.26, "lengths_Å": {"H135–O119": 0.99, "Ti108–O129": 2.78, "O131–H135": 1.69, "Ti108–O119": 2.11}, "angles_deg": {"O131–H135–O119": 167, "Ti108–O119–H135": 118, "O119–Ti108–O129": 67}, "imaginary_wavenumber_per_cm": 48, "bonded_neighbours_Å": {"Ti108": "O112 1.69, O96 1.98, O97 1.99, O90 2.02, O119 2.11", "O119": "H122 0.98, H135 0.99, Ti108 2.11", "O129": "S128 1.45", "O131": "S128 1.45", "H135": "O119 0.99"}, "bader_charges_e": {"Ti108": 2.32, "O119": -1.25, "O129": -1.4, "O131": -1.39, "H135": 0.65}, "gap_eV": {"r²SCAN+rVV10": 2.91, "HSE06-D3(BJ)": 4.09}, "dipole_e_Å": 0.44, "other_bonds_since_the_reactants": "Ti101–O130 formed"}, {"state": "the path's end", "is": "a minimum", "energy_eV": -1.36, "lengths_Å": {"H135–O119": 0.98, "Ti108–O129": 2.24, "O131–H135": 1.8, "Ti108–O119": 2.18}, "bonded_neighbours_Å": {"Ti108": "O112 1.69, O97 2.01, O96 2.02, O90 2.08, O119 2.18, O129 2.24", "O119": "H135 0.98, H122 0.99, Ti108 2.18", "O129": "S128 1.48, Ti108 2.24", "O131": "S128 1.45", "H135": "O119 0.98"}, "bader_charges_e": {"Ti108": 2.31, "O119": -1.26, "O129": -1.39, "O131": -1.39, "H135": 0.65}, "gap_eV": {"r²SCAN+rVV10": 2.99, "HSE06-D3(BJ)": 4.14}, "dipole_e_Å": 0.46, "other_bonds_since_the_reactants": "Ti101–O130 formed"}, {"state": "the surface after the step", "is": "a minimum", "lengths_Å": {"Ti108–O129": 2.02}, "stiff_vibrations_per_cm": [1333, 1353, 1449, 1459, 3050, 3151, 3166], "bonded_neighbours_Å": {"Ti108": "O112 1.69, O96 1.96, O97 1.97, O90 2.01, O129 2.02", "O129": "S128 1.50, Ti108 2.02", "O131": "S128 1.42"}, "bader_charges_e": {"Ti108": 2.3, "O129": -1.38, "O131": -1.36}, "gap_eV": {"r²SCAN+rVV10": 2.96, "HSE06-D3(BJ)": 4.1}, "band_edges_from_the_vacuum_eV": {"r²SCAN+rVV10": {"highest_filled": -7.58, "lowest_empty": -4.62}, "HSE06-D3(BJ)": {"highest_filled": -8.35, "lowest_empty": -4.26}}, "dipole_e_Å": 0.21, "other_bonds_since_the_reactants": "Ti101–O130 formed"}, {"state": "the leaving gas", "is": "a molecule of H₂O", "lengths_Å": {"H135–O119": 0.96}, "stiff_vibrations_per_cm": [1642, 3810, 3913], "bonded_neighbours_Å": {"O119": "H135 0.96, H122 0.96", "H135": "O119 0.96"}, "bader_charges_e": {"O119": -1.13, "H135": 0.57}, "homo_lumo_gap_eV": {"r²SCAN+rVV10": 7.22, "HSE06-D3(BJ)": 7.97}}]}, "structures": {"about": "Positions in Å of the reacting groups and the atoms that hold them, with the vacuum along +z. The slab is periodic in its plane, so two bonded atoms may be printed a cell apart. The minima and saddles are r²SCAN+rVV10's.", "the path's start": "O90 7.55 5.56 13.53; O96 9.48 5.62 15.02; O97 5.66 5.67 15.12; Ti101 7.50 9.53 15.53; Ti108 7.58 5.85 15.49; O112 7.60 7.56 15.62; O118 7.50 3.47 16.13; O119 8.41 5.55 17.43; H122 9.38 5.37 17.37; C127 6.10 9.11 19.82; S128 6.82 8.23 18.47; O129 5.86 7.26 17.99; O130 7.09 9.34 17.49; O131 8.07 7.66 18.95; H132 5.87 8.39 20.60; H133 5.19 9.59 19.46; H134 6.82 9.85 20.17; H135 8.31 6.32 18.06", "the saddle": "O90 7.54 5.54 13.56; O96 9.47 5.57 15.03; O97 5.65 5.63 15.15; Ti101 7.50 9.55 15.51; Ti108 7.59 5.89 15.55; O112 7.68 7.58 15.50; O118 7.44 3.43 16.17; O119 8.48 5.56 17.44; H122 9.43 5.30 17.37; C127 5.70 8.75 19.51; S128 6.81 8.06 18.33; O129 6.13 6.99 17.65; O130 7.11 9.25 17.44; O131 8.02 7.65 19.03; H132 5.44 7.96 20.22; H133 4.81 9.09 18.98; H134 6.20 9.58 20.01; H135 8.43 6.29 18.10", "the path's end": "O90 7.54 5.53 13.58; O96 9.48 5.56 15.04; O97 5.64 5.61 15.12; Ti101 7.51 9.54 15.49; Ti108 7.57 5.92 15.62; O112 7.76 7.58 15.40; O118 7.50 3.37 16.22; O119 8.67 5.46 17.45; H122 9.65 5.34 17.36; C127 5.35 8.20 19.15; S128 6.78 7.80 18.20; O129 6.38 6.66 17.37; O130 7.05 9.05 17.42; O131 7.87 7.49 19.10; H132 5.14 7.35 19.79; H133 4.53 8.38 18.46; H134 5.58 9.09 19.74; H135 8.51 6.07 18.21"}, "notes_on_the_results": {"doubts": ["At the path's start O131–H135 parted already. No saddle was located for that, and one may lie higher.", "The barrier counts from the path's start, in which a bond has already changed, and which lies 0.39 eV below the whole adsorbed gas."]}, "run_times": ["search for the step's paths with the learned potential PET-MAD and D3(BJ) (135 atoms): 7,115 s on 16 vCPUs (Intel Xeon).", "first guesses at the step's saddles with the learned potential PET-MAD and D3(BJ) (135 atoms): 715 s on 16 vCPUs (AMD EPYC).", "searches for saddles and their ends with a learned potential, and not DFT, 3 runs (135 atoms): 45 to 293 s each on one shared H100.", "turning groups about their bonds, with no energies: 2 s on 4 vCPUs (Intel Xeon).", "relaxations with a learned potential, and not DFT, 2 runs (132 to 135 atoms): 28 to 66 s each on one shared H100.", "checks of the proposed structures with the learned potential PET-MAD and D3(BJ), 2 runs (135 atoms): 83 to 321 s each on 8 vCPUs (AMD EPYC).", "r²SCAN+rVV10 relaxation in our DFT code, with the learned potential PET-MAD choosing the steps, 11 runs (126 to 135 atoms): 88 to 509 s each on 16 vCPUs (AMD EPYC, AMD EPYC 9755, Intel Xeon).", "r²SCAN+rVV10 single point in our DFT code, with a search for lower electronic states, 14 runs (126 to 135 atoms): 220 to 1,013 s each on 16 vCPUs (AMD EPYC, Intel Xeon, Intel Xeon 6975P-C, Intel Xeon Platinum 8259CL).", "r²SCAN+rVV10 relaxation of a molecule in our DFT code, with the learned potential PET-MAD choosing the steps, 2 runs (3 to 9 atoms): 24 to 40 s each on 8 vCPUs (AMD EPYC, Intel Xeon).", "r²SCAN+rVV10 single point of a molecule in our DFT code, with a search for lower electronic states, 2 runs (3 to 9 atoms): 27 to 28 s each on 8 vCPUs (AMD EPYC, Intel Xeon).", "r²SCAN+rVV10 search for saddles and their ends in our DFT code, with the learned potential PET-MAD choosing the steps (135 atoms): 9,099 s on 16 vCPUs (Intel Xeon).", "search for the lowest product with the learned potential PET-MAD and D3(BJ) (135 atoms): 910 s on 16 vCPUs (AMD EPYC).", "rev-vdW-DF2 single point of a molecule in our DFT code, with a search for lower electronic states, 2 runs (3 to 9 atoms): 15 to 19 s each on 8 vCPUs (AMD EPYC, Intel Xeon).", "RPBE single point of a molecule in our DFT code, with a search for lower electronic states, 2 runs (3 to 9 atoms): 9 to 21 s each on 8 vCPUs (AMD EPYC, Intel Xeon).", "HSE06-D3(BJ) single point of a molecule in our DFT code, with a search for lower electronic states, 2 runs (3 to 9 atoms): 21 to 23 s each on 8 vCPUs (AMD EPYC, Intel Xeon).", "ωB97M-V single point of a molecule in our DFT code, with a search for lower electronic states, 2 runs (3 to 9 atoms): 55 to 103 s each on 8 vCPUs (AMD EPYC, Intel Xeon).", "rev-vdW-DF2 single point in our DFT code, with a search for lower electronic states, 2 runs (126 to 135 atoms): 188 to 205 s each on 16 vCPUs (AMD EPYC, Intel Xeon).", "RPBE single point in our DFT code, with a search for lower electronic states, 2 runs (126 to 135 atoms): 149 to 235 s each on 16 vCPUs (AMD EPYC, AMD EPYC 9755).", "HSE06-D3(BJ) single point in our DFT code, with a search for lower electronic states (126 atoms): 33 s on one H200.", "ωB97M-V single point in our DFT code, with a search for lower electronic states, 2 runs (126 to 135 atoms): 94 to 118 s each on one H100.", "rev-vdW-DF2 single points on 4 structures in our DFT code, with a search for lower electronic states (135 atoms): 883 s on 16 vCPUs (Intel Xeon).", "RPBE single points on 4 structures in our DFT code, with a search for lower electronic states (135 atoms): 1,026 s on 16 vCPUs (Intel Xeon).", "a run of our DFT code that needed more memory, 2 runs (132 atoms): 797 to 2,484 s each on 16 vCPUs (AMD EPYC 9755).", "HSE06-D3(BJ) single points on 4 structures in our DFT code, with a search for lower electronic states (135 atoms): 4,766 s on 32 vCPUs (Intel Xeon).", "ωB97M-V single points on 4 structures in our DFT code, with a search for lower electronic states (135 atoms): 20,290 s on 32 vCPUs (AMD EPYC 9755).", "r²SCAN+rVV10 force constants by finite differences in our DFT code, 6 runs (126 to 135 atoms): 765 to 8,088 s each on 16 vCPUs (AMD EPYC, Intel Xeon).", "r²SCAN+rVV10 force constants by finite differences in our DFT code, 2 runs (3 to 9 atoms): 78 to 185 s each on 8 vCPUs (AMD EPYC, AMD EPYC 9755).", "HSE06-D3(BJ) single point in our DFT code, with a search for lower electronic states (135 atoms): 37 s on one H100."]}